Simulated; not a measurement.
{"formula": "Cu2PaF8", "space_group": "Fmm2", "property": "electric field gradients and quadrupole couplings", "method": {"name": "r²SCAN+U (U = 3 eV on Cu)", "program": "dft", "known_error": "In our tests on 74 crystals, none a known magnet or with a U, 83 quadrupole couplings lay typically 10% from the measured ones, but small ones can be far off, and in four salts with nearly degenerate d orbitals Fe's Mössbauer splittings were mostly 1.6 to 3 times too large."}, "notes": ["The gradients are for atoms at rest. Vzz is the tensor's principal value of largest size. A coupling is the size of eQVzz/h, for the isotope's tabulated quadrupole moment Q (Stone, IAEA, INDC(NDS)-0833, 2021). A site's number counts its element's sites in the structure's order.", "Spin–orbit coupling is left out, which can move the gradients at and beside Pa. In our tests it moved some heavy elements' by next to nothing, and Bi's in Bi₂Se₃ by over half.", "The gradients are those of the magnetic state, whose order, uneven filling of the orbitals or slight distortion can give a site a gradient or an asymmetry that the structure's symmetry forbids. Where it makes a site's atoms differ, the largest is given. An NQR line leaves out the hyperfine field of that order, which would split it.", "The remaining notes are on the crystal's structure and ground state.", "Few compounds of Pa have been made, so a missing competing phase is likelier than usual.", "In our tests on five chlorides and bromides, the gap in r²SCAN with a U was up to 1.5 eV too narrow. We have tested no fluoride, whose gap may be several eV too narrow.", "r²SCAN+U can choose the wrong magnetic order, or give one to a crystal that really has none.", "With a U, an order of the d orbitals can distort a crystal far more than it really does."], "caution": "Some of these results are doubtful; see the notes after them.", "values": {"sites": {"Cu1": {"Vzz_1e21_V_per_m2": 8.22, "asymmetry": 0.2, "Vzz_axis": "along a (towards a neighbouring F)", "isotope": "63Cu", "quadrupole_coupling_size_MHz": 43.7, "highest_NQR_line_MHz": 22.0}, "Cu2": {"Vzz_1e21_V_per_m2": -14.4, "asymmetry": 0.03, "Vzz_axis": "along b", "isotope": "63Cu", "quadrupole_coupling_size_MHz": 76.6, "highest_NQR_line_MHz": 38.3}, "Pa": {"Vzz_1e21_V_per_m2": null}, "F1": {"Vzz_1e21_V_per_m2": -3.9, "asymmetry": 0.98}, "F2": {"Vzz_1e21_V_per_m2": 7.6, "asymmetry": 0.32}, "F3": {"Vzz_1e21_V_per_m2": -9.34, "asymmetry": 0.84}, "F4": {"Vzz_1e21_V_per_m2": 8.47, "asymmetry": 0.06}}}, "structure": {"cell": {"a": 6.919, "b": 7.538, "c": 10.898}, "sites": [["Cu", "4a", 0, 0, 0], ["Cu", "4a", 0, 0, 0.3578], ["Pa", "4a", 0, 0, 0.6722], ["F", "8c", 0, 0.1803, 0.8285], ["F", "8c", 0, 0.2425, 0.092], ["F", "8d", 0.1965, 0, 0.4886], ["F", "8d", 0.1984, 0, 0.2278]], "relaxed_in": "r²SCAN+U (U = 3 eV on Cu)", "starting_structure": "a calculated one from the Open Quantum Materials Database"}, "ground_state": {"method": "r²SCAN+U", "program": "dft", "energy_above_hull_meV_per_atom": 32, "magnetic_order": "ferromagnetic", "kind_of_order_is_decided_in_this_method": false}, "notes_on_the_results": {"notes": ["In 10²¹ V/m², Vzz comes out as +22.2 (asymmetry 0.39) at Pa. That isn't given as a value, since the f shell may be partly filled, and this calculation can't be relied on for which of its orbitals are filled.", "By Löwdin's projections, Cu1's d orbitals hold 9.67 electrons, and dxy + dx²−y² − (dxz + dyz)/2 − dz² is +0.24, with z along the axis of Vzz; Cu2's d orbitals hold 9.37 electrons, and dxy + dx²−y² − (dxz + dyz)/2 − dz² is −0.57, with z along the axis of Vzz. These counts move charge from anions to cations, so they compare only between sites with like neighbours, and to about 0.03 electron. A positive imbalance makes Vzz more positive, but uneven p orbitals, which aren't counted, often outweigh it.", "Where the asymmetry is near 1, Vzz's sign and axis say little.", "The remaining notes are on the crystal's structure and ground state.", "The crystal's relaxation began in space group I-4 with 11 atoms in the primitive cell, and didn't keep that symmetry.", "The lowest calculated mixture of competing phases rests on the fitted energy of Cu, with which that metal's compounds are usually off by 0.1 eV for each of its atoms, and seldom by over 0.3. Alloys and other metal-rich compounds of Cu are left out in r²SCAN+U, and one of them might lower the mixture.", "The magnetic order is undecided, since the lowest states are too close to rank with confidence.", "The electrons with a U may settle in several states, and this is the lowest that a search found in this cell."]}, "run_times": {"this_property": ["r²SCAN+U single point with electric field gradients, 2 runs (22 atoms, spin-polarised): 4.8 min (336 k-points) and 10 min (700 k-points) on 16 vCPUs (Intel Xeon).", "r²SCAN+U single point (22 atoms, 336 k-points, spin-polarised): 4.9 min on 16 vCPUs (Intel Xeon).", "Together these used 5.3 vCPU-hours."]}}